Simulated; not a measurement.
{"material": "amorphous SiO₂/largely crystalline HfO₂ with an oxide layer of 75% Zr and 25% Ce", "family": "dipole layers between amorphous silica and largely crystalline hafnia", "design": {"dopant": "Ce", "codopant": "Zr", "share": 75}, "added_cations_1e14_per_cm2": {"Ce": 1.81, "Zr": 5.44}, "method": "Learned potentials made this structure. NEP89 quenched the two films, and PET-MAD relaxed them, and then, with every mass set to 25 u, melted the middle of the stack at 5000 K, held it at 3200 K for 4.5 ps, cooled it to 1400 K in 9 ps and then to 100 K, and relaxed it. r²SCAN at 500 eV (PAW, Γ point, dipole correction) then relaxed it for up to 12 steps, towards 0.12 eV/Å. Atoms tagged 0 stayed where the potentials put them, and those tagged 2 moved as one body. The undoped stacks' and crystalline oxides' values were calculated beforehand in the DFT code, with the same PAW files. A threshold shift is the vacuum step of a blank, which is the same stack with a layer of HfO₂, less this stack's.", "check_against_measurements": "This method missed its check: for six elements, differences between mean shifts were 0.32 V off, where 0.25 was allowed and predicting no change gives 0.44. That supports a large change's direction, and not its size. The other quantities are unchecked. No measured shift was compared for Ce. No measured shift was compared for Zr.", "limits": "There is no silicon channel, gate metal or fixed charge, and the layer was put at the interface by hand. The potentials have no explicit long-range electrostatics. PET-MAD's energies favour large dipoles more than r²SCAN's do, so it probably exaggerates differences between layers. The slab's free faces can set its gap. The melt's height is fixed by an assumed volume for each oxide, which the added thickness mostly repeats.", "note": "This is one small glass. Its step scatters from glass to glass by 0.6 to 1.2 V, depending on the layer, so only the mean of many is a prediction. A state's shares are as the DFT code divides it among the atoms, and another division would give other shares.", "zero_of_the_shifts": "The blank only adds HfO₂ to HfO₂, which should shift nothing, yet its vacuum step lies 0.26 ± 0.05 V from that of the stack with no layer, for an unknown cause. So the zero of these shifts is unsure by about that much, and those from the blank were mostly more negative than the measured ones.", "threshold_shift_of_all_cells_V": {"mean": -0.289, "standard_error": 0.06, "cells": 124, "mean_from_the_stack_with_no_layer": -0.02}, "r2SCAN": {"vacuum_step_hafnia_less_silica_eV": -1.695, "slab_gap_eV": 1.441, "highest_filled_state_shares": {"O": 0.96, "Si": 0.02, "Hf": 0.0, "Zr": 0.02, "Ce": 0.0}, "lowest_empty_state_shares": {"O": 0.04, "Si": 0.0, "Hf": 0.0, "Zr": 0.0, "Ce": 0.95}, "threshold_shift_V": 0.077, "largest_force_left_eV_per_angstrom": 0.109, "dopants": {"Ce": {"effective_coordination_number": 4.13, "oxygen_bond_angstrom": 2.179, "share_of_its_oxygens_on_Si": 0.5, "share_of_its_oxygens_on_Hf": 0.4}, "Zr": {"effective_coordination_number": 5.8, "oxygen_bond_angstrom": 2.128, "share_of_its_oxygens_on_Si": 0.18, "share_of_its_oxygens_on_Hf": 0.71}}, "Si_O_Si_bridges": 44, "oxygens_on_one_Si": 8, "O_O_bonds": 0}, "structure_from_the_learned_potentials": {"cell_angstrom": [10.5, 10.5, 29.0], "elements": "O O O O Si O Si O O O O O Si O O Si Si Si O Si Si O O O Si O Si O O Si O O O Si O O O O O Si Si O O Si O O O O O Si Si O O O O O O Si Si O Si O O O Si Si O O Si O O Si O O Hf Hf O O O O O O O O O Hf Hf O Hf O Hf Hf Hf Hf O O Hf O Hf O O O O O O O O Hf Hf O Hf Hf Hf O O O Hf O O O O O O Hf O Hf O O O O O O Hf Hf O O O Hf O O O O Hf Hf O O Zr Ce O O Zr Zr O O O Zr O Zr Zr O O O Ce O O O O O", "tags": "101100001101111010111001000011101101111100010001011101000000111001010010112112121122211212111222212212111212222211222221211211111212212111122212111111111111111111111111", "positions_angstrom": [[5.048, 8.921, 20.194], [8.443, 6.073, 7.703], [6.614, 7.73, 12.271], [5.526, 10.102, 11.962], [9.724, 2.888, 8.184], [2.887, 0.908, 7.889], [4.263, 3.494, 6.856], [10.034, 6.24, 5.693], [0.955, 9.38, 9.85], [8.197, 1.138, 11.996], [4.219, 4.968, 6.19], [8.022, 5.727, 10.208], [3.349, 1.89, 9.144], [4.762, 7.006, 10.496], [1.889, 7.521, 11.309], [7.697, 0.242, 5.714], [8.855, 2.278, 11.02], [8.454, 5.959, 6.07], [7.518, 1.097, 14.64], [2.278, 3.863, 11.019], [5.321, 6.751, 12.017], [3.634, 6.554, 8.051], [2.22, 6.694, 5.887], [10.3, 2.42, 11.758], [1.938, 1.7, 6.802], [7.77, 4.581, 5.479], [6.352, 8.117, 5.973], [4.83, 7.526, 5.829], [5.719, 4.923, 9.35], [5.05, 10.184, 10.382], [2.128, 2.532, 10.01], [3.028, 2.708, 6.1], [8.902, 8.881, 8.955], [9.202, 5.742, 9.119], [8.655, 2.882, 6.997], [9.188, 1.962, 9.436], [4.266, 7.223, 13.151], [5.11, 7.357, 18.236], [4.536, 1.185, 9.995], [8.532, 0.573, 13.491], [7.491, 9.409, 8.357], [9.236, 10.458, 5.27], [0.541, 7.594, 7.788], [2.173, 9.092, 10.892], [6.641, 9.567, 5.241], [3.904, 3.24, 8.449], [10.012, 4.357, 8.819], [6.396, 9.821, 9.535], [6.643, 8.289, 7.556], [4.322, 5.835, 9.454], [6.802, 4.745, 10.6], [2.089, 10.082, 12.182], [7.672, 0.173, 7.348], [10.278, 6.698, 9.907], [0.144, 10.117, 7.555], [0.609, 8.67, 5.386], [5.844, 3.1, 6.685], [0.024, 8.908, 8.636], [0.727, 7.261, 6.187], [7.322, 1.73, 5.162], [0.631, 6.46, 11.291], [1.045, 4.898, 11.318], [3.294, 4.914, 10.302], [1.306, 0.767, 5.63], [0.179, 10.134, 5.925], [6.465, 9.185, 12.943], [0.671, 2.4, 7.603], [7.368, 0.859, 17.762], [3.73, 6.478, 6.454], [7.495, 7.1, 5.427], [3.655, 9.322, 10.222], [7.357, 3.101, 6.068], [2.184, 10.348, 17.792], [7.456, 6.86, 14.917], [7.426, 7.174, 23.41], [1.207, 3.609, 19.792], [7.76, 6.922, 18.049], [8.574, 1.924, 23.838], [7.258, 9.027, 16.698], [8.9, 3.676, 22.025], [7.732, 3.775, 18.201], [10.314, 8.843, 20.107], [3.324, 5.421, 23.836], [0.926, 3.672, 21.832], [0.887, 8.924, 23.791], [1.072, 0.106, 19.645], [3.739, 8.962, 18.442], [8.575, 8.922, 23.838], [8.913, 5.381, 18.7], [6.175, 3.676, 21.826], [3.885, 5.513, 18.044], [3.658, 1.792, 17.736], [1.181, 7.188, 19.767], [7.426, 3.674, 23.412], [3.33, 8.928, 23.835], [6.134, 8.926, 23.779], [4.766, 8.926, 22.305], [7.55, 9.063, 19.56], [10.018, 8.925, 22.316], [3.329, 1.925, 23.834], [2.169, 5.093, 16.759], [3.645, 3.674, 22.017], [10.278, 1.914, 20.134], [2.483, 7.3, 18.052], [2.057, 0.285, 14.738], [3.65, 7.175, 22.025], [4.871, 0.138, 18.28], [4.765, 1.926, 22.305], [7.429, 0.173, 23.411], [0.885, 1.926, 23.793], [10.017, 1.926, 22.317], [2.179, 3.673, 23.415], [6.354, 0.31, 19.698], [10.059, 0.118, 18.212], [8.898, 7.178, 22.02], [6.129, 5.425, 23.782], [2.179, 7.174, 23.416], [6.176, 7.173, 21.824], [0.928, 7.177, 21.831], [5.043, 5.46, 19.998], [3.649, 0.177, 22.018], [0.848, 2.968, 14.367], [4.166, 8.703, 16.277], [2.184, 0.174, 23.417], [2.61, 3.036, 12.359], [6.456, 7.229, 19.75], [7.553, 5.444, 20.137], [2.276, 1.932, 19.497], [5.067, 1.942, 20.196], [0.881, 5.429, 23.783], [10.365, 3.829, 18.244], [8.572, 5.427, 23.835], [4.763, 5.424, 22.307], [6.22, 3.639, 19.695], [6.133, 1.927, 23.779], [4.565, 3.576, 18.225], [10.294, 5.473, 20.24], [1.172, 6.864, 16.484], [10.247, 5.658, 15.746], [8.902, 0.174, 22.026], [0.928, 0.174, 21.836], [6.177, 0.174, 21.825], [6.366, 0.335, 16.041], [10.013, 5.428, 22.311], [10.071, 0.545, 13.977], [2.336, 8.956, 19.964], [8.945, 2.042, 18.418], [3.234, 8.986, 14.151], [10.189, 8.861, 16.216], [7.567, 1.956, 20.006], [1.242, 1.647, 12.968], [0.634, 0.42, 16.17], [4.943, 5.765, 16.362], [8.063, 9.483, 13.255], [10.168, 6.781, 12.562], [0.662, 3.689, 16.113], [4.776, 1.459, 16.118], [5.866, 7.466, 16.135], [8.901, 8.773, 17.976], [6.007, 5.257, 11.939], [2.294, 5.275, 19.581], [9.867, 2.0, 16.469], [9.242, 7.417, 14.304], [1.709, 7.722, 14.802], [10.341, 7.045, 18.177], [7.591, 3.352, 10.91], [5.75, 9.308, 14.417], [1.96, 2.235, 16.775]]}, "structure_after_r2SCAN": {"cell_angstrom": [10.5, 10.5, 29.0], "elements": "O O O O Si O Si O O O O O Si O O Si Si Si O Si Si O O O Si O Si O O Si O O O Si O O O O O Si Si O O Si O O O O O Si Si O O O O O O Si Si O Si O O O Si Si O O Si O O Si O O Hf Hf O O O O O O O O O Hf Hf O Hf O Hf Hf Hf Hf O O Hf O Hf O O O O O O O O Hf Hf O Hf Hf Hf O O O Hf O O O O O O Hf O Hf O O O O O O Hf Hf O O O Hf O O O O Hf Hf O O Zr Ce O O Zr Zr O O O Zr O Zr Zr O O O Ce O O O O O", "tags": "101100001101111010111001000011101101111100010001011101000000111001010010112112121122211212111222212212111212222211222221211211111212212111122212111111111111111111111111", "positions_angstrom": [[4.791, 9.026, 19.901], [8.443, 6.073, 7.703], [6.596, 7.759, 12.187], [5.414, 10.105, 11.882], [9.724, 2.888, 8.184], [2.887, 0.908, 7.889], [4.263, 3.494, 6.856], [10.034, 6.24, 5.693], [0.924, 9.4, 9.851], [8.103, 1.176, 11.903], [4.219, 4.968, 6.19], [8.031, 5.766, 10.213], [3.328, 1.903, 9.133], [4.703, 7.02, 10.531], [1.912, 7.536, 11.273], [7.697, 0.242, 5.714], [8.795, 2.291, 10.934], [8.454, 5.959, 6.07], [7.332, 1.146, 14.509], [2.28, 3.883, 10.998], [5.304, 6.744, 12.03], [3.634, 6.554, 8.051], [2.22, 6.694, 5.887], [10.243, 2.439, 11.645], [1.938, 1.7, 6.802], [7.77, 4.581, 5.479], [6.352, 8.117, 5.973], [4.83, 7.526, 5.829], [5.719, 4.993, 9.317], [5.012, 10.192, 10.292], [2.109, 2.546, 10.0], [3.028, 2.708, 6.1], [8.899, 8.878, 8.961], [9.206, 5.745, 9.111], [8.655, 2.882, 6.997], [9.139, 1.933, 9.376], [4.324, 7.21, 13.227], [4.881, 7.454, 17.941], [4.514, 1.202, 9.976], [8.389, 0.638, 13.405], [7.491, 9.409, 8.357], [9.236, 10.458, 5.27], [0.541, 7.594, 7.788], [2.186, 9.09, 10.803], [6.641, 9.567, 5.241], [3.904, 3.24, 8.449], [10.012, 4.357, 8.819], [6.39, 9.834, 9.515], [6.643, 8.289, 7.556], [4.309, 5.866, 9.448], [6.793, 4.789, 10.562], [2.121, 10.105, 12.072], [7.672, 0.173, 7.348], [10.298, 6.702, 9.875], [0.144, 10.117, 7.555], [0.609, 8.67, 5.386], [5.844, 3.1, 6.685], [0.024, 8.908, 8.636], [0.727, 7.261, 6.187], [7.322, 1.73, 5.162], [0.643, 6.482, 11.257], [1.061, 4.926, 11.322], [3.3, 4.914, 10.279], [1.306, 0.767, 5.63], [0.179, 10.134, 5.925], [6.369, 9.212, 12.839], [0.671, 2.4, 7.603], [7.155, 0.944, 17.516], [3.73, 6.478, 6.454], [7.495, 7.1, 5.427], [3.634, 9.316, 10.08], [7.357, 3.101, 6.068], [1.993, 10.469, 17.541], [7.26, 6.872, 14.744], [7.167, 7.278, 23.114], [0.965, 3.709, 19.512], [7.544, 7.027, 17.811], [8.315, 2.029, 23.542], [7.012, 9.089, 16.485], [8.641, 3.78, 21.729], [7.477, 3.874, 17.911], [10.046, 8.942, 19.791], [3.065, 5.525, 23.54], [0.668, 3.776, 21.536], [0.628, 9.028, 23.495], [0.85, 0.225, 19.366], [3.51, 9.064, 18.186], [8.316, 9.027, 23.542], [8.663, 5.47, 18.434], [5.916, 3.781, 21.529], [3.648, 5.604, 17.763], [3.415, 1.868, 17.422], [0.942, 7.284, 19.488], [7.168, 3.779, 23.116], [3.071, 9.032, 23.538], [5.875, 9.03, 23.483], [4.507, 9.031, 22.009], [7.298, 9.165, 19.302], [9.759, 9.029, 22.02], [3.07, 2.029, 23.538], [1.914, 5.196, 16.5], [3.387, 3.779, 21.721], [10.029, 2.022, 19.845], [2.259, 7.413, 17.775], [1.884, 0.406, 14.55], [3.391, 7.279, 21.729], [4.688, 0.221, 17.948], [4.506, 2.031, 22.008], [7.17, 0.277, 23.115], [0.626, 2.03, 23.497], [9.758, 2.03, 22.021], [1.92, 3.777, 23.119], [6.127, 0.416, 19.419], [9.852, 0.235, 17.918], [8.64, 7.282, 21.724], [5.87, 5.53, 23.486], [1.92, 7.279, 23.12], [5.917, 7.277, 21.527], [0.669, 7.282, 21.535], [4.785, 5.563, 19.699], [3.39, 0.281, 21.722], [0.654, 3.104, 14.127], [3.936, 8.829, 16.028], [1.925, 0.278, 23.12], [2.619, 3.053, 12.337], [6.212, 7.331, 19.461], [7.292, 5.528, 19.856], [2.03, 2.034, 19.233], [4.812, 2.03, 19.889], [0.623, 5.533, 23.487], [10.117, 3.932, 17.971], [8.313, 5.531, 23.538], [4.504, 5.528, 22.011], [5.968, 3.734, 19.4], [5.874, 2.031, 23.482], [4.309, 3.664, 17.931], [10.04, 5.57, 19.957], [0.946, 6.978, 16.233], [10.003, 5.784, 15.487], [8.643, 0.279, 21.729], [0.669, 0.278, 21.54], [5.918, 0.278, 21.529], [6.097, 0.393, 15.858], [9.754, 5.532, 22.014], [9.926, 0.605, 13.886], [2.081, 9.056, 19.696], [8.707, 2.153, 18.143], [3.092, 9.095, 13.986], [9.96, 8.911, 15.975], [7.322, 2.071, 19.731], [1.192, 1.713, 12.865], [0.38, 0.543, 15.928], [4.691, 5.836, 16.087], [7.952, 9.543, 13.161], [10.139, 6.838, 12.48], [0.409, 3.814, 15.866], [4.502, 1.537, 15.799], [5.636, 7.518, 15.844], [8.684, 8.86, 17.748], [6.011, 5.266, 11.922], [2.034, 5.382, 19.3], [9.606, 2.128, 16.196], [9.028, 7.484, 14.107], [1.523, 7.849, 14.58], [10.109, 7.126, 17.908], [7.56, 3.382, 10.818], [5.62, 9.356, 14.282], [1.684, 2.336, 16.536]]}, "run_times": ["melt and quench of 2 cells with the learned potential PET-MAD, 64 runs (168 atoms): 2,177 to 7,781 s each on 4 vCPUs (AMD EPYC, Intel Xeon).", "r²SCAN relaxation, 128 runs (168 atoms): 385 to 3,536 s each on 16 vCPUs (AMD EPYC, Intel Xeon).", "HSE06 single point, 4 runs (168 atoms): 550 to 2,776 s each on 16 vCPUs (AMD EPYC, Intel Xeon)."]}